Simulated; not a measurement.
{"formula": "Tl3Pb2CrSe6", "space_group": "C2/m", "property": "relaxed structure and formation energy", "method": {"name": "r²SCAN+rVV10", "program": "dft"}, "notes": ["A learned potential took the relaxation's first steps, and DFT finished it. No distortion of lower symmetry was looked for, except any that an order of spins or orbitals brings, so the crystal may be unstable against one.", "The values with spin–orbit coupling rest on a further run, with no atom moved and the spins started along c. All the others leave it out. In our tests on four compounds of Pb, formation energies lay 0.12 eV per atom below measured enthalpies on average without the coupling, and 0.03 below with it.", "The hull is built from a list of measured and predicted phases of these elements, in the same method. Most of those were relaxed by a learned potential and then loosely by DFT, which in a few left the potential's cell as it was.", "In our tests the cohesive energies of 22 transition metals missed by 0.4 eV per atom on average, and a compound carries its elements' errors in proportion.", "Without spin–orbit coupling, which lowers free atoms of Tl, Pb, Bi and Po, the cohesive energy is too high.", "The states at the Fermi level are averaged over about 0.1 eV.", "A label such as Tl1 counts that element's sites, in the structure's order.", "Our list of phases has no other structure of this formula, so none was compared.", "Without a U, r²SCAN+rVV10 can turn an insulating sulfide or selenide with moments into a metal, as r²SCAN did GaV₄S₈ in our tests, though most such metals had no gap in HSE06 either.", "r²SCAN+rVV10 can give a metal moments that are too large, or that the real one lacks, and can choose the wrong order."], "structure": {"cell": {"a": 7.218, "b": 12.545, "c": 7.498, "beta": 110.02}, "sites": [["Tl", "2a", 0, 0, 0], ["Tl", "4g", 0, 0.3232, 0], ["Pb", "4h", 0, 0.164, 0.5], ["Cr", "2d", 0, 0.5, 0.5], ["Se", "4i", 0.2847, 0, 0.7197], ["Se", "8j", 0.2179, 0.3566, 0.71]], "relaxed_in": "r²SCAN+rVV10", "before_relaxation": {"source": "a calculated one from the Alexandria database", "space_group": "C2/m", "cell": {"a": 7.311, "b": 12.642, "c": 7.634, "beta": 109.45}, "sites": [["Tl", "2a", 0, 0, 0], ["Tl", "4g", 0, 0.326, 0], ["Pb", "4h", 0, 0.1648, 0.5], ["Cr", "2d", 0, 0.5, 0.5], ["Se", "4i", 0.2865, 0, 0.7129], ["Se", "8j", 0.2132, 0.358, 0.7043]]}}, "values": {"formation_energy_eV_per_atom": -0.535, "energy_above_hull_meV_per_atom": 52, "cohesive_energy_eV_per_atom": 3.3, "band_gap_eV": 0.0, "states_at_fermi_level_per_eV_per_atom": 0.34, "unenhanced_sommerfeld_coefficient_mJ_per_K2_per_mol_of_atoms": 0.79, "density_g_per_cm3": 8.09, "volume_Å3_per_atom": 26.58, "magnetic_order": "ferromagnetic", "kind_of_order_is_decided_in_this_method": true, "net_moment_μB_per_formula_unit": 1.9, "formation_energy_with_spin_orbit_eV_per_atom": -0.476, "band_gap_with_spin_orbit_eV": 0.0, "states_at_fermi_level_with_spin_orbit_per_eV_per_atom": 0.33, "dimensions_of_bonding": 3, "is_polar": false, "nearest_neighbours_Å": {"Cr–Se": 2.55, "Pb–Se": 2.97, "Tl–Se": 3.01}, "neighbours": {"Tl1": "6 Se (4 at 3.01 and 2 at 3.41 Å)", "Tl2": "6 Se (2 at 3.08, 2 at 3.12 and 2 at 3.31 Å) [TlSe₆ octahedron, angles 72 to 102°]", "Pb": "6 Se (2 at 2.97, 2 at 2.98 and 2 at 3.02 Å) [PbSe₆ octahedron, angles 73 to 97°]", "Cr": "6 Se (4 at 2.55 and 2 at 2.62 Å) [CrSe₆ octahedron]", "Se1": "1 Cr at 2.62 Å, 2 Pb at 2.97 Å and 3 Tl (2 at 3.08 and 1 at 3.41 Å)", "Se2": "1 Cr at 2.55 Å, 2 Pb at 2.98 and 3.02 Å and 3 Tl (1 at 3.01, 1 at 3.12 and 1 at 3.31 Å)"}, "lowest_mixture_of_other_formulas": [{"formula": "PbSe", "space_group": "Fm-3m", "share_of_atoms": 0.333, "formation_energy_eV_per_atom": -0.669, "structure_is_from": "the Materials Project"}, {"formula": "TlSe", "space_group": "I4/mcm", "share_of_atoms": 0.333, "formation_energy_eV_per_atom": -0.371, "structure_is_from": "the Materials Project"}, {"formula": "TlCrSe2", "space_group": "P-3m1", "share_of_atoms": 0.333, "formation_energy_eV_per_atom": -0.72, "structure_is_by_analogy": true}], "energy_above_that_mixture_meV_per_atom": 52}, "notes_on_the_results": {"notes": ["Through its 6 Se, each Tl shares edges with 6 Tl, 4 Pb and 2 Cr, and corners with 4 Pb and 2 Cr. Through its 6 Se, Pb shares edges with 6 Tl, 3 Pb and 3 Cr, and corners with 6 Tl. Through its 6 Se, Cr shares edges with 6 Tl and 6 Pb, and corners with 6 Tl.", "The formation energy is relative to hcp Tl, fcc Pb, antiferromagnetic bcc Cr and trigonal Se."], "on_the_method": {"known_error": "On compounds with a large volume per atom in our tests, it missed measured formation enthalpies by 0.06 eV per atom and volumes by 1.7% on average. Its competing phases and elements may have used any of our builds. Put on one zero, their energies agreed within 0.13 meV per atom in nine of ten, but about one magnetic run in fifty ended in another state."}}, "run_times": {"relaxation_and_ground_state": ["r²SCAN+rVV10 single point (12 atoms, 30 k-points, spin-polarised): 25 s on 4 vCPUs (Intel Xeon).", "r²SCAN+rVV10 single point, 14 runs: from 12 s (12 atoms, 160 k-points, light settings) to 3.7 min (48 atoms, 80 k-points, spin-polarised) on 16 vCPUs (Intel Xeon), summing to 13 min.", "r²SCAN+rVV10 relaxation, 3 runs (spin-polarised): from 60 s (24 atoms, 60 k-points, 5 steps) to 2.5 min (48 atoms, 30 k-points, 7 steps) on 16 vCPUs (Intel Xeon), summing to 4.6 min.", "r²SCAN+rVV10 single point with band energies (12 atoms, 320 k-points, bands at 241 k-points, spin-polarised): 2.0 min on 16 vCPUs (Intel Xeon).", "r²SCAN+rVV10 single point with density of states (12 atoms, 4×4×4 k-mesh, 8×8×8 k-mesh for the density of states, spin-polarised): 30 s on 16 vCPUs (Intel Xeon).", "r²SCAN+rVV10+SOC single point with density of states (12 atoms, 4×4×4 k-mesh, 8×8×8 k-mesh for the density of states): 93 s on 16 vCPUs (Intel Xeon).", "Together these used 5.7 vCPU-hours."]}}